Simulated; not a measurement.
{"formula": "La2RhZn7", "space_group": "P-4m2", "property": "Bader charges", "method": {"name": "r²SCAN, with Bader's analysis of the density", "program": "our DFT code", "known_error": "In our tests on over 100 crystals, our DFT code's and VASP's mean charges of an element differed by 0.01 e in the median, and by about 0.3 e at most, in perchlorates, where our DFT code's match a calculation with all the electrons."}, "notes": ["Sites are numbered by element in the order of the structure's list, and are given only where an element's atoms differ by 0.05 e or more.", "A Bader charge is not an oxidation state: in a salt it's usually smaller, and in an alloy it also counts how the atoms share the space.", "Our own script averages the atoms' charges, and gives any maximum of the density on a bond between two like atoms of a non-metal or metalloid to those atoms.", "Electrons between the atoms, as in an electride, count as an atom's unless the density has a maximum there."], "structure": {"cell": {"a": 4.35, "c": 10.087}, "sites": [["La", "2g", 0, 0.5, 0.2407], ["Rh", "1a", 0, 0, 0], ["Zn", "1b", 0.5, 0.5, 0], ["Zn", "1c", 0.5, 0.5, 0.5], ["Zn", "1d", 0, 0, 0.5], ["Zn", "2g", 0, 0.5, 0.6275], ["Zn", "2g", 0, 0.5, 0.8741]], "relaxed_in": "r²SCAN", "starting_structure": "a calculated one from the Alexandria database"}, "values": {"mean_charges_e": {"La": 1.51, "Rh": -0.95, "Zn": -0.3}, "charges_of_unlike_sites_e": {"Zn1": -0.19, "Zn2": -0.27, "Zn3": -0.31, "Zn4": -0.44, "Zn5": -0.21}, "mean_basin_volumes_Å3": {"La": 22.8, "Rh": 21.8, "Zn": 17.7}}, "ground_state": {"method": "r²SCAN", "program": "our DFT code", "energy_above_hull_meV_per_atom": 64, "magnetic_order": "none"}, "run_times": {"this_property": ["Our DFT code, r²SCAN single point with Bader charges (10 atoms, 486 k-points): 59 s on 4 vCPUs (AMD EPYC)."]}}